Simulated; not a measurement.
{"material": "amorphous Ga₂O₃ on AlGaAs₂", "family": "amorphous insulators on silicon, germanium and other cubic channels", "design": {"channel": "AlGaAs2", "host": "Ga", "guest": null, "share": 0.2, "nitrogen": 0}, "what": "band alignment of amorphous Ga₂O₃ and AlGaAs₂(001), as the mean of 10 stacks", "method": "A stack is periodic, with two abrupt interfaces on AlGaAs₂(001), and has no native oxide, interlayer, hydrogen or fixed charge. Both of the channel's faces end in Al and Ga. The insulator has just enough extra anions to take the electrons of the faces' cut bonds. The channel is an unstrained, ordered cell of eight atoms, and not a random alloy. The insulator was melted and quenched between the faces by the learned potential PET-MAD, with every mass set to 25 u, under restraints that keep the channel whole, its back bonds free of anions, the anions apart and the film unpolarised. Then r²SCAN relaxed it for up to about eight steps at one k-point, with the channel's inner planes held, and lined up the two sides by the potentials at their atoms. The insulator's edges are medians over 6 cells of the glass alone, which PET-MAD quenched and r²SCAN relaxed. They are from PBE0 with 1/ε∞ of exact exchange, in one snapshot of PET-MAD's zero-point and 300 K vibrations. The channel's edges are HSE06's at r²SCAN's lattice, with the valence edge raised as spin–orbit coupling raises r²SCAN's. The code is our DFT code, but for the channel's lattice and spin–orbit shift and the glass's ε∞, which are VASP's. The optical permittivity is from r²SCAN in VASP.", "check_against_measurements": {"summary": "This method failed its check, against internal photoemission from one group on 12 channels and photoemission from seven groups on silicon. Between channels, a change in the insulator's conduction edge over the channel's valence edge was 0.68 eV off (root mean square), where 0.5 was allowed and predicting no change gives 0.70. A change of insulator was 0.69 eV off for electrons, against 0.64, and 0.87 for holes, against 0.92. Without silica, both were about twice as far off as predicting no change. Against internal photoemission, the conduction edges of insulators other than silica lay 0.5 eV too low on silicon, on average, and 0.5 eV too high on germanium. Barriers for holes were 0.7 eV too high on average, and Al₂O₃'s and HfO₂'s on silicon 0.9 to 2.3 eV too high. Nine of the alloy channels weren't compared, SiGe among them. The channel's gap, which the barrier for electrons subtracts, is unchecked, as are the density, the permittivity and the bonds.", "properties": {}}, "caveats": ["The potential feels no long-range field, and it sets where the ions near the interface end up, and so the interface's dipole. Melting eight pairs again in r²SCAN moved their mean barriers by up to 0.7 eV, and the standard errors leave that out.", "A stack has a gap if r²SCAN gives it over 0.3 eV at its one k-point. The others are averaged in, and the mean is unsound if they are the majority.", "By our own rule, a cell is partly crystallised if its cations' strongest Bragg peak is over half a perfect crystal's. Glassy ones have 0.15 to 0.4 of it, and some lie between.", "The hybrid's gaps of these glasses can miss those of real films by about 2 eV either way. Silica's is 9.9 eV against a measured 8.9 (Afanas'ev and Stesmans, 2000)."], "percent_of_stacks_with_a_gap": 80.0, "channel_gap_ev": 1.736, "values": {"electron_barrier_ev": -0.785, "hole_barrier_ev": 3.735, "insulator_gap_ev": 4.686, "density_g_cm3": 4.987, "optical_permittivity": 3.396}, "standard_errors_of_sampling": {"electron_barrier_ev": 0.154, "hole_barrier_ev": 0.143, "insulator_gap_ev": 0.081, "density_g_cm3": 0.094, "optical_permittivity": 0.054}, "standard_deviation_between_stacks_ev": 0.447, "with_the_glass_edges_from": {"r2scan": {"electron_barrier_ev": -1.543, "hole_barrier_ev": 2.379}, "hse06": {"electron_barrier_ev": -1.192, "hole_barrier_ev": 3.184}, "dielectric_dependent_pbe0_at_rest": {"electron_barrier_ev": -0.714, "hole_barrier_ev": 3.888}}, "partly_crystallised_but_counted_with_the_rest": {"stacks": "0 of 10", "cells_of_the_glass": "0 of 6"}, "definitions": "The barrier for holes is the channel's valence edge less the insulator's, and that for electrons is the insulator's conduction edge less the channel's. By our own rule, the glass's valence edge passes over one filled level for every 20 anions, which in oxides usually puts it 0.2 to 0.7 eV under the highest, and with nitrogen can put it further. Its conduction edge passes over up to as many empty levels that are spread over fewer than ten atoms.", "run_times": ["r²SCAN and HSE06 on the channel's crystal in our DFT code (8 atoms): 41 s on 16 vCPUs (AMD EPYC).", "melt, quench and vibrations of the glass with PET-MAD, 6 runs (125 atoms): 2,142 to 2,286 s each on 4 vCPUs (AMD EPYC).", "r²SCAN relaxation of the glass in our DFT code, 6 runs (125 atoms): 135 to 645 s each on 16 vCPUs (AMD EPYC, Intel Xeon).", "levels of the glass in our DFT code, once with HSE06 and twice with dielectric-dependent PBE0, 6 runs (125 atoms): 434 to 827 s each on 16 vCPUs (AMD EPYC).", "melt and quench of the insulator on the channel with PET-MAD, 10 runs (255 atoms): 615 to 2,002 s each on 16 vCPUs (AMD EPYC, Intel Xeon).", "r²SCAN relaxation of the stack in our DFT code, 10 runs (255 atoms): 209 to 672 s each on 16 vCPUs (AMD EPYC, Intel Xeon)."]}